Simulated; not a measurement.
{"formula": "KF", "space_group": "Fm-3m", "property": "the optical frequencies, with the atoms that move in each", "method": {"name": "lattice dynamics at Γ, starting from the crystal as relaxed in BEEF-vdW", "program": "VASP 6.6.1", "run_in": "BEEF-vdW", "as_run": ["VASP calculated the vibrations at Γ from displacements in BEEF-vdW, for the relaxed crystal."], "in_general": "The harmonic frequencies at the zone centre of the primitive cell are calculated in the ground state's own method and magnetic order, for a metal or an insulator. They leave out the longitudinal shift, anharmonicity and the rest of the zone, so they can't show that a crystal is stable. Against 15 or more crystals' measurements, r²SCAN's and HSE06's highest frequency was typically 2 or 3% off, more if soft. Our DFT code gives the force constants, or VASP the forces on displaced atoms, from which our own scripts take them. The scripts impose the crystal's symmetry and the acoustic sum rule, and find the modes."}, "notes": ["VASP calculated the vibrations at Γ from displacements in BEEF-vdW, for the relaxed crystal."], "values": {"lowest_optical_vibration_at_Γ_in_cm⁻¹": 160, "highest_vibration_at_Γ_without_the_longitudinal_shift_in_cm⁻¹": 160}, "structure": {"cell": {"a": 5.493}, "sites": [["K", "4a", 0, 0, 0], ["F", "4b", 0.5, 0.5, 0.5]], "relaxed_in": "BEEF-vdW", "starting_structure": "a measured one from the Crystallography Open Database"}, "notes_on_the_results": {"notes": ["Optical vibrations at Γ in cm⁻¹: 160 (×3). Its kinetic energy is 67% F and 33% K. In a polar crystal these are the transverse frequencies.", "Each element's frequency in cm⁻¹, if one of its atoms moved in every primitive cell, all in step, with the other atoms held, as a root mean square over sites and directions: K 92 and F 131. That leaves out the forces between an atom and its own copies, the nearest 3.9 Å away, so an atom that moved alone could be far faster. The root mean square of all the frequencies at Γ, with the three acoustic ones as zero, is 113 cm⁻¹."]}, "run_times": {"this_calculation": ["VASP, BEEF-vdW forces in one displaced cell for Γ phonons, 2 runs (2 atoms, 6×6×6 k-mesh): 18 to 23 s each on 16 vCPUs."]}}